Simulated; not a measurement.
{"formula": "Rb3BS3", "space_group": "P2_1/c", "property": "infrared spectrum", "method": {"name": "r²SCAN+rVV10, from the harmonic vibrations at Γ and the Born charges, with the response to a field in r²SCAN", "program": "dft", "known_error": "In our tests of r²SCAN on 200 measured infrared and Raman lines of 41 crystals, half of the frequencies were within 1.6% and nine in ten within 7%, soft ones worst, but no intensity was compared with a measurement."}, "notes": ["By symmetry, the optical modes are 21Ag + 21Bg, seen in Raman spectra alone; and 20Au + 19Bu, seen in infrared spectra alone.", "Only a few kinds of bond are examined in naming a mode's motion, so it may also stretch others.", "The lines are at their harmonic, transverse frequencies. Stability away from Γ wasn't calculated. Intensities are areas, averaged over directions and for a mole of the formula as it's written. A relative one has the largest as 100, and is null where symmetry forbids the line. Brackets give the direction of the field that is absorbed. Only the main shares of the kinetic energy are given.", "The remaining notes are on the crystal's structure and ground state.", "The gap in r²SCAN+rVV10 is typically 20 to 30% too narrow, by our tests."], "caution": "The crystal's structure or ground state is in some doubt; see the notes after the results.", "values": {"infrared_active_lines": 39, "strongest_line_cm-1": 802, "its_intensity_km_per_mol": 614, "total_intensity_km_per_mol": 1948, "highest_polar_longitudinal_frequency_cm-1": 832, "lines": [{"frequency_cm-1": 34, "symmetry": "Au (∥ b)", "relative_intensity": 0, "raman_active": false, "kinetic_energy": "Rb 82%, S 16%"}, {"frequency_cm-1": 38, "symmetry": "Bu (⊥ b)", "relative_intensity": 0, "raman_active": false, "kinetic_energy": "Rb 68%, S 29%"}, {"frequency_cm-1": 40, "symmetry": "Ag", "relative_intensity": null, "raman_active": true, "kinetic_energy": "Rb 78%, S 22%"}, {"frequency_cm-1": 43, "symmetry": "Bg", "relative_intensity": null, "raman_active": true, "kinetic_energy": "Rb 72%, S 26%"}, {"frequency_cm-1": 47, "symmetry": "Ag", "relative_intensity": null, "raman_active": true, "kinetic_energy": "Rb 81%, S 17%"}, {"frequency_cm-1": 47, "symmetry": "Bg", "relative_intensity": null, "raman_active": true, "kinetic_energy": "Rb 75%, S 25%"}, {"frequency_cm-1": 49, "symmetry": "Bg", "relative_intensity": null, "raman_active": true, "kinetic_energy": "Rb 95%"}, {"frequency_cm-1": 49, "symmetry": "Bu (⊥ b)", "relative_intensity": 0, "raman_active": false, "kinetic_energy": "Rb 76%, S 24%"}, {"frequency_cm-1": 51, "symmetry": "Ag", "relative_intensity": null, "raman_active": true, "kinetic_energy": "Rb 85%"}, {"frequency_cm-1": 52, "symmetry": "Bu (⊥ b)", "relative_intensity": 0, "raman_active": false, "kinetic_energy": "Rb 87%"}, {"frequency_cm-1": 52, "symmetry": "Ag", "relative_intensity": null, "raman_active": true, "kinetic_energy": "Rb 88%"}, {"frequency_cm-1": 53, "symmetry": "Au (∥ b)", "relative_intensity": 0, "raman_active": false, "kinetic_energy": "Rb 94%"}, {"frequency_cm-1": 55, "symmetry": "Ag", "relative_intensity": null, "raman_active": true, "kinetic_energy": "Rb 81%, S 18%"}, {"frequency_cm-1": 55, "symmetry": "Bg", "relative_intensity": null, "raman_active": true, "kinetic_energy": "Rb 85%"}, {"frequency_cm-1": 59, "symmetry": "Au (∥ b)", "relative_intensity": 0, "raman_active": false, "kinetic_energy": "Rb 83%, S 16%"}, {"frequency_cm-1": 61, "symmetry": "Bg", "relative_intensity": null, "raman_active": true, "kinetic_energy": "Rb 90%"}, {"frequency_cm-1": 62, "symmetry": "Ag", "relative_intensity": null, "raman_active": true, "kinetic_energy": "Rb 90%"}, {"frequency_cm-1": 64, "symmetry": "Au (∥ b)", "relative_intensity": 0, "raman_active": false, "kinetic_energy": "Rb 75%, S 25%"}, {"frequency_cm-1": 66, "symmetry": "Bu (⊥ b)", "relative_intensity": 0, "raman_active": false, "kinetic_energy": "Rb 82%, S 18%"}, {"frequency_cm-1": 70, "symmetry": "Au (∥ b)", "relative_intensity": 0, "raman_active": false, "kinetic_energy": "Rb 96%"}, {"frequency_cm-1": 71, "symmetry": "Bu (⊥ b)", "relative_intensity": 1, "raman_active": false, "kinetic_energy": "Rb 93%"}, {"frequency_cm-1": 74, "symmetry": "Au (∥ b)", "relative_intensity": 0, "raman_active": false, "kinetic_energy": "Rb 93%"}, {"frequency_cm-1": 76, "symmetry": "Bg", "relative_intensity": null, "raman_active": true, "kinetic_energy": "Rb 88%"}, {"frequency_cm-1": 76, "symmetry": "Ag", "relative_intensity": null, "raman_active": true, "kinetic_energy": "Rb 87%"}, {"frequency_cm-1": 78, "symmetry": "Bg", "relative_intensity": null, "raman_active": true, "kinetic_energy": "Rb 95%"}, {"frequency_cm-1": 80, "symmetry": "Ag", "relative_intensity": null, "raman_active": true, "kinetic_energy": "Rb 88%"}, {"frequency_cm-1": 81, "symmetry": "Bu (⊥ b)", "relative_intensity": 0, "raman_active": false, "kinetic_energy": "Rb 92%"}, {"frequency_cm-1": 83, "symmetry": "Au (∥ b)", "relative_intensity": 0, "raman_active": false, "kinetic_energy": "Rb 86%"}, {"frequency_cm-1": 85, "symmetry": "Ag", "relative_intensity": null, "raman_active": true, "kinetic_energy": "Rb 95%"}, {"frequency_cm-1": 86, "symmetry": "Bg", "relative_intensity": null, "raman_active": true, "kinetic_energy": "Rb 78%, S 21%"}, {"frequency_cm-1": 91, "symmetry": "Au (∥ b)", "relative_intensity": 1, "raman_active": false, "kinetic_energy": "Rb 72%, S 26%"}, {"frequency_cm-1": 94, "symmetry": "Bg", "relative_intensity": null, "raman_active": true, "kinetic_energy": "Rb 77%, S 22%"}, {"frequency_cm-1": 96, "symmetry": "Bu (⊥ b)", "relative_intensity": 10, "raman_active": false, "kinetic_energy": "Rb 52%, S 45%"}, {"frequency_cm-1": 98, "symmetry": "Bu (⊥ b)", "relative_intensity": 5, "raman_active": false, "kinetic_energy": "Rb 70%, S 29%"}, {"frequency_cm-1": 98, "symmetry": "Ag", "relative_intensity": null, "raman_active": true, "kinetic_energy": "S 80%, Rb 16%"}, {"frequency_cm-1": 101, "symmetry": "Bg", "relative_intensity": null, "raman_active": true, "kinetic_energy": "S 65%, Rb 32%"}, {"frequency_cm-1": 105, "symmetry": "Au (∥ b)", "relative_intensity": 2, "raman_active": false, "kinetic_energy": "S 63%, Rb 34%"}, {"frequency_cm-1": 106, "symmetry": "Ag", "relative_intensity": null, "raman_active": true, "kinetic_energy": "S 72%, Rb 26%"}, {"frequency_cm-1": 107, "symmetry": "Au (∥ b)", "relative_intensity": 8, "raman_active": false, "kinetic_energy": "S 60%, Rb 37%"}, {"frequency_cm-1": 109, "symmetry": "Bu (⊥ b)", "relative_intensity": 0, "raman_active": false, "kinetic_energy": "S 63%, Rb 35%"}, {"frequency_cm-1": 110, "symmetry": "Bg", "relative_intensity": null, "raman_active": true, "kinetic_energy": "S 67%, Rb 31%"}, {"frequency_cm-1": 127, "symmetry": "Ag", "relative_intensity": null, "raman_active": true, "kinetic_energy": "S 78%, Rb 17%"}, {"frequency_cm-1": 128, "symmetry": "Au (∥ b)", "relative_intensity": 3, "raman_active": false, "kinetic_energy": "S 80%, Rb 17%", "motion": "turns BS₃ groups"}, {"frequency_cm-1": 130, "symmetry": "Bu (⊥ b)", "relative_intensity": 18, "raman_active": false, "kinetic_energy": "S 65%, Rb 31%"}, {"frequency_cm-1": 130, "symmetry": "Bg", "relative_intensity": null, "raman_active": true, "kinetic_energy": "S 70%, Rb 29%"}, {"frequency_cm-1": 133, "symmetry": "Bg", "relative_intensity": null, "raman_active": true, "kinetic_energy": "S 81%, Rb 15%"}, {"frequency_cm-1": 135, "symmetry": "Au (∥ b)", "relative_intensity": 0, "raman_active": false, "kinetic_energy": "S 74%, Rb 21%"}, {"frequency_cm-1": 136, "symmetry": "Bu (⊥ b)", "relative_intensity": 7, "raman_active": false, "kinetic_energy": "S 82%, Rb 16%", "motion": "turns BS₃ groups"}, {"frequency_cm-1": 136, "symmetry": "Ag", "relative_intensity": null, "raman_active": true, "kinetic_energy": "S 73%, Rb 20%", "motion": "shifts BS₃ groups"}, {"frequency_cm-1": 139, "symmetry": "Bu (⊥ b)", "relative_intensity": 3, "raman_active": false, "kinetic_energy": "S 63%, Rb 33%"}, {"frequency_cm-1": 140, "symmetry": "Ag", "relative_intensity": null, "raman_active": true, "kinetic_energy": "S 71%, Rb 24%"}, {"frequency_cm-1": 143, "symmetry": "Au (∥ b)", "relative_intensity": 0, "raman_active": false, "kinetic_energy": "S 75%, Rb 19%"}, {"frequency_cm-1": 145, "symmetry": "Bg", "relative_intensity": null, "raman_active": true, "kinetic_energy": "S 71%, Rb 22%", "motion": "shifts BS₃ groups"}, {"frequency_cm-1": 155, "symmetry": "Bg", "relative_intensity": null, "raman_active": true, "kinetic_energy": "S 81%, Rb 16%"}, {"frequency_cm-1": 155, "symmetry": "Au (∥ b)", "relative_intensity": 10, "raman_active": false, "kinetic_energy": "S 79%, Rb 18%"}, {"frequency_cm-1": 156, "symmetry": "Bu (⊥ b)", "relative_intensity": 4, "raman_active": false, "kinetic_energy": "S 76%, Rb 22%"}, {"frequency_cm-1": 158, "symmetry": "Ag", "relative_intensity": null, "raman_active": true, "kinetic_energy": "S 74%, Rb 24%"}, {"frequency_cm-1": 269, "symmetry": "Au (∥ b)", "relative_intensity": 0, "raman_active": false, "kinetic_energy": "S 95%", "motion": "bends BS₃ groups"}, {"frequency_cm-1": 269, "symmetry": "Bu (⊥ b)", "relative_intensity": 0, "raman_active": false, "kinetic_energy": "S 95%", "motion": "bends BS₃ groups"}, {"frequency_cm-1": 269, "symmetry": "Ag", "relative_intensity": null, "raman_active": true, "kinetic_energy": "S 94%", "motion": "bends BS₃ groups"}, {"frequency_cm-1": 269, "symmetry": "Bg", "relative_intensity": null, "raman_active": true, "kinetic_energy": "S 95%", "motion": "bends BS₃ groups"}, {"frequency_cm-1": 276, "symmetry": "Ag", "relative_intensity": null, "raman_active": true, "kinetic_energy": "S 95%", "motion": "bends BS₃ groups"}, {"frequency_cm-1": 277, "symmetry": "Bg", "relative_intensity": null, "raman_active": true, "kinetic_energy": "S 95%", "motion": "bends BS₃ groups"}, {"frequency_cm-1": 277, "symmetry": "Bu (⊥ b)", "relative_intensity": 0, "raman_active": false, "kinetic_energy": "S 95%", "motion": "bends BS₃ groups"}, {"frequency_cm-1": 277, "symmetry": "Au (∥ b)", "relative_intensity": 0, "raman_active": false, "kinetic_energy": "S 95%", "motion": "bends BS₃ groups"}, {"frequency_cm-1": 442, "symmetry": "Bu (⊥ b)", "relative_intensity": 0, "raman_active": false, "kinetic_energy": "S 99%", "motion": "stretches B–S symmetrically"}, {"frequency_cm-1": 443, "symmetry": "Au (∥ b)", "relative_intensity": 0, "raman_active": false, "kinetic_energy": "S 99%", "motion": "stretches B–S symmetrically"}, {"frequency_cm-1": 443, "symmetry": "Ag", "relative_intensity": null, "raman_active": true, "kinetic_energy": "S 99%", "motion": "stretches B–S symmetrically"}, {"frequency_cm-1": 443, "symmetry": "Bg", "relative_intensity": null, "raman_active": true, "kinetic_energy": "S 99%", "motion": "stretches B–S symmetrically"}, {"frequency_cm-1": 492, "symmetry": "Bg", "relative_intensity": null, "raman_active": true, "kinetic_energy": "B 91%", "motion": "bends BS₃ groups"}, {"frequency_cm-1": 492, "symmetry": "Au (∥ b)", "relative_intensity": 0, "raman_active": false, "kinetic_energy": "B 91%", "motion": "bends BS₃ groups"}, {"frequency_cm-1": 493, "symmetry": "Bu (⊥ b)", "relative_intensity": 0, "raman_active": false, "kinetic_energy": "B 91%", "motion": "bends BS₃ groups"}, {"frequency_cm-1": 493, "symmetry": "Ag", "relative_intensity": null, "raman_active": true, "kinetic_energy": "B 91%", "motion": "bends BS₃ groups"}, {"frequency_cm-1": 780, "symmetry": "Ag", "relative_intensity": null, "raman_active": true, "kinetic_energy": "B 85%, S 15%", "motion": "stretches B–S antisymmetrically"}, {"frequency_cm-1": 781, "symmetry": "Au (∥ b)", "relative_intensity": 66, "raman_active": false, "kinetic_energy": "B 84%, S 16%", "motion": "stretches B–S antisymmetrically"}, {"frequency_cm-1": 784, "symmetry": "Bu (⊥ b)", "relative_intensity": 71, "raman_active": false, "kinetic_energy": "B 84%, S 16%", "motion": "stretches B–S antisymmetrically"}, {"frequency_cm-1": 796, "symmetry": "Bg", "relative_intensity": null, "raman_active": true, "kinetic_energy": "B 84%, S 16%", "motion": "stretches B–S antisymmetrically"}, {"frequency_cm-1": 802, "symmetry": "Bu (⊥ b)", "relative_intensity": 100, "raman_active": false, "kinetic_energy": "B 85%, S 15%", "motion": "stretches B–S antisymmetrically"}, {"frequency_cm-1": 805, "symmetry": "Au (∥ b)", "relative_intensity": 2, "raman_active": false, "kinetic_energy": "B 84%, S 16%", "motion": "stretches B–S antisymmetrically"}, {"frequency_cm-1": 814, "symmetry": "Ag", "relative_intensity": null, "raman_active": true, "kinetic_energy": "B 84%, S 16%", "motion": "stretches B–S antisymmetrically"}, {"frequency_cm-1": 818, "symmetry": "Bg", "relative_intensity": null, "raman_active": true, "kinetic_energy": "B 84%, S 16%", "motion": "stretches B–S antisymmetrically"}]}, "structure": {"cell": {"a": 10.107, "b": 6.345, "c": 13.029, "beta": 103.33}, "sites": [["Rb", "4e", 0.0364, 0.222, 0.3588], ["Rb", "4e", 0.2574, 0.6494, 0.4931], ["Rb", "4e", 0.4009, 0.0619, 0.2996], ["B", "4e", 0.2331, 0.1199, 0.6274], ["S", "4e", 0.0827, 0.2136, 0.1179], ["S", "4e", 0.2814, 0.5735, 0.2349], ["S", "4e", 0.3409, 0.1536, 0.5334]], "relaxed_in": "r²SCAN+rVV10", "starting_structure": "a measured one from the Crystallography Open Database"}, "ground_state": {"method": "r²SCAN+rVV10", "program": "dft", "energy_above_hull_meV_per_atom": 0, "magnetic_order": "none"}, "notes_on_the_results": {"notes": ["The Born charges, as means over directions and each element's atoms, are 1.17 for Rb, 1.41 for B and −1.64 for S. A line's dipole needn't follow from the mean Born charges, since their principal values run from −0.34 to 2.36 for B and from −2.61 to −1.09 for S.", "The remaining notes are on the crystal's structure and ground state.", "Learned potentials relaxed some other structures of this formula and put them higher, and DFT didn't calculate them, so one may still be lower."]}, "run_times": {"this_property": ["r²SCAN+rVV10 finite-difference Γ-point phonons with their ground state (28 atoms, 12 k-points): 3.5 min on 16 vCPUs (AMD EPYC).", "r²SCAN DFPT permittivity and Born charges with their ground state (28 atoms, 12 k-points, further k-points of its own for the field's response): 26 s on 16 vCPUs (AMD EPYC).", "Together these used 63 vCPU-minutes."]}}